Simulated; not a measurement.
{"formula": "LaY2PdPt2Sn3", "space_group": "Amm2", "property": "optical response and colour of a metal", "method": {"name": "r²SCAN", "program": "dft", "known_error": "In our tests on 21 metals, its reflectance near 633 nm missed the measured one by 4 percentage points in the median, but by 19 to 28 in copper, TiN and AuAl₂, and in an earlier test by 38 in VN."}, "notes": ["The spectrum is that of independent particles, without local fields or spin–orbit coupling. The free electrons' damping isn't calculated, but taken as 0.1 eV. The transitions between bands are smeared by 0.1 eV, and their lifetimes, which would smooth peaks and dips, are left out.", "A reflectance is a flat surface's at normal incidence, and the colour is that of its mirror reflection in daylight. They and ε are means over polarisations. The film is free-standing and has that mean ε, and the sunlight is AM1.5G. The sphere is far smaller than the wavelength, and a value for a range is a mean over photon energy. The dip is the lowest clear local minimum from 390 to 750 nm, and its place is only rough.", "r²SCAN misplaces the f levels of La, so the transitions from or to them are unreliable.", "The lowest plasmon is taken as the first energy at which ε₁ rises through zero with an ε₂ under 2, or under 5 if that zero is sharp. The strongest peak of energy loss can lie far higher. Over 8 eV ε₁ often grazes zero, so the plasmon can be many eV wide, and another zero could have counted. Its energy hasn't been tested against measurement."], "structure": {"cell": {"a": 4.087, "b": 13.117, "c": 7.542}, "sites": [["La", "2a", 0, 0, 0], ["Y", "4d", 0, 0.2052, 0.3825], ["Pd", "2a", 0, 0, 0.5808], ["Pt", "4e", 0.5, 0.1704, 0.0864], ["Sn", "2b", 0.5, 0, 0.3355], ["Sn", "4e", 0.5, 0.129, 0.7099]], "relaxed_in": "r²SCAN", "starting_structure": "a calculated one from the Open Quantum Materials Database"}, "values": {"unscreened_plasma_energy_of_free_electrons_eV": 2.87, "least_unscreened_plasma_energy_over_polarisations_eV": 2.32, "polarisation_of_plasmon_and_onset": "along a", "lowest_plasmon_eV": 13.88, "interband_onset_eV": null, "reflectance_percent": {"450 nm": 48, "550 nm": 47, "633 nm": 56, "650 nm": 57}, "permittivity_at_633_nm": {"ε1": -0.81, "ε2": 23}, "dip_in_reflectance": {"wavelength_nm": 500, "reflectance_percent": 44}, "interband_ε2": {"0.5 eV": 27, "0.75 eV": 19, "1 eV": 32, "1.25 eV": 27, "1.5 eV": 29, "2 eV": 21, "3 eV": 16, "5 eV": 8.0}, "plasmonic_quality_−ε1/ε2_at_633_nm": 0.03, "colour_CIELAB": {"L*": 75, "a*": 7, "b*": 1, "C*": 8}, "sunlight_absorbed_by_an_opaque_piece_percent": 47, "daylight_through_a_10_nm_film_percent": 27, "width_of_hyperbolic_range_eV": 0.0, "absorption_of_a_small_sphere_in_water_um2_per_um3": {"400 to 700 nm": 14, "700 to 1350 nm": 4.0}, "mean_interband_ε2_from_800_to_2500_nm": 27}, "ground_state": {"method": "r²SCAN", "program": "dft", "energy_above_hull_meV_per_atom": 15, "magnetic_order": "none"}, "notes_on_the_results": {"notes": ["The free electrons' plasma energy is 2.87 eV (3.5 along a, 2.6 along b and 2.3 along c). The plasmon is given for light polarised along a, where the crystal conducts best. That polarisation's ε₁ first rises through zero at 0.51 eV, but with an ε₂ of 35 that is too damped to count as a plasmon. The lowest zero that is sharp, or has little loss, is the plasmon at 13.88 eV.", "Up to 8 eV, the mean ε₂ of the transitions between bands has a local peak of 32 at 1.0 eV. For light polarised along a, the ε₂ of the transitions between bands is already over 1 at 0.3 eV, the lowest energy that is looked at, so no onset is given. A clear window, in which it stays under 1 just above the plasmon, is looked for only where the plasmon lies under 5 eV.", "At 633 nm, depending on the polarisation, it reflects 51% along a, 59% along b and 59% along c, a contrast of 8 points.", "The absorption of a small sphere of it in water has no strong, clear peak between 0.5 and 5 eV, but rises to 62 μm² per μm³ by 5 eV. The sphere's plasmon needs ε₁ near −3.5 and a small ε₂.", "From 1.03 eV to 1.95 eV, ε₁ is negative for one polarisation and positive for another, and that is the widest of several such stretches. But to count as hyperbolic it has to be larger in size than ε₂ in both, and no such range is 0.05 eV wide. Within that stretch it comes nearest at 1.24 eV, where ε is −7.3 + 30i along a, 24 + 29i along b and 23 + 24i along c."]}, "run_times": {"this_property": ["r²SCAN single point with independent-particle optics (9 atoms, 288 k-points, 72-point k-mesh for the optics, 161 bands, k·p interpolation between the k-points): 1.8 min on 4 vCPUs (AMD EPYC)."]}}